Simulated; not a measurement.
{"formula": "V2SiO7", "space_group": "Pa-3", "property": "Bader charges", "method": {"name": "r²SCAN, with Bader's analysis of the density", "program": "our DFT code", "known_error": "In our tests on over 100 crystals, our DFT code's and VASP's mean charges of an element differed by 0.01 e in the median, and by about 0.3 e at most, in perchlorates, where our DFT code's match a calculation with all the electrons."}, "notes": ["Sites are numbered by element in the order of the structure's list, and are given only where an element's atoms differ by 0.05 e or more.", "A Bader charge is not an oxidation state: in a salt it's usually smaller, and in an alloy it also counts how the atoms share the space.", "Our own script averages the atoms' charges, and gives any maximum of the density on a bond between two like atoms of a non-metal or metalloid to those atoms.", "The remaining notes are on the crystal's structure and ground state.", "In our tests on thirteen oxides of pentavalent V, the gap in r²SCAN was from 13% narrower than the measured one to 30% wider, and more often wider."], "structure": {"cell": {"a": 8.146}, "sites": [["V", "8c", 0.3754, 0.3754, 0.3754], ["Si", "4a", 0, 0, 0], ["O", "4b", 0.5, 0.5, 0.5], ["O", "24d", 0.0635, 0.679, 0.3964]], "relaxed_in": "r²SCAN", "starting_structure": "a calculated one from the Materials Project"}, "values": {"mean_charges_e": {"V": 2.34, "Si": 3.37, "O": -1.15}, "charges_of_unlike_sites_e": {"O1": -1.03, "O2": -1.17}, "mean_basin_volumes_Å3": {"V": 7.7, "Si": 2.5, "O": 16.6}}, "ground_state": {"method": "r²SCAN", "program": "our DFT code", "energy_above_hull_meV_per_atom": 57, "magnetic_order": "none"}, "run_times": {"this_property": ["Our DFT code, r²SCAN single point with Bader charges (40 atoms, 5×5×5 k-mesh): 25 s on 16 vCPUs (AMD EPYC)."]}}